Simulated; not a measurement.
{"material": "amorphous Hf₅₇Si₂₃Ti₁₃Al₇ oxide", "family": "amorphous high-κ oxides", "design": {"base": "Hf", "second": "Al", "second_percent": 7, "third": "Si", "third_percent": 23, "fourth": "Ti", "fourth_percent": 13, "nitrogen": 0}, "nominal_atomic_percent": {"Al": 2.36, "Hf": 19.22, "O": 66.27, "Si": 7.76, "Ti": 4.38}, "method": "The learned potential PET-MAD-S 1.6 cooled 6 melts of about 100 atoms (starting temperature 3900 to 4300 K) at 86 to 95 K/ps, with its pressure corrected to DFT's, to 45% of their starting temperature, and then to 300 K in a few ps. r²SCAN+rVV10 then relaxed each glass's atoms and volume at 0 K. Springs kept the hot anions from pairing. So fast a quench leaves more disorder than a real glass has, and the composition may really crystallise or unmix. VASP then calculated the cells in r²SCAN+rVV10 at one k-point, without spin. A cell counts as relaxed if no force is over 0.15 eV/Å. A learned potential proposes how the ions follow a strain or a field, and directions in which it slides are pinned. That can leave one cell's modulus a fifth too high. The moduli are Voigt's averages, an upper bound. Neighbours are counted within 1.32 times the cation's usual distance to its three nearest anions, and their means are over the cations. The mean bond length averages each kind of bond's median. The formation energy is from the elements' crystals and molecules, whose runs had their own cutoff and k-meshes, with no correction. The electrons' responses are plain r²SCAN's. The spectrum is of independent electrons on a finer mesh, with the empty bands raised by HSE06's shift. Tauc's line is fitted where α is 30,000 to 200,000 per cm, and no gap is given where it ends well below the cells' lowest transitions. The index is at 633 nm, from ε∞ in a finite field, with that spectrum's dispersion.", "check_against_measurements": {"summary": "Against measurements on dense films and bulk glasses of oxides and oxynitrides, this method's mean error, and its root-mean-square error in a change, were: density 1% low and 5% (45 cases); Young's modulus 18% low and 21% (29 cases); index 1% high and 3% (34 cases); dielectric constant κ 3% low and 37% (76 cases); Tauc gap 13% low and 23% (31 cases, and 1 with no value). Over amorphous materials of all sorts, they were 1% high and 2% for 50 bond lengths, and 1% high and 13% for 53 coordination numbers. No formation energy or thermal conductivity was compared.", "properties": {"density": {"bar": "met", "least_change_taken_as_resolved": "12%"}, "Young's modulus": {"bar": "missed, with an error in a change of 21% (23% among films), against a bar of 11% and 64% for predicting no change", "least_change_taken_as_resolved": "26%"}, "refractive index": {"bar": "missed, with an error in a change of 4.1% among films, against a bar of 3.5% and 19% for predicting no change", "least_change_taken_as_resolved": "7%"}, "dielectric constant κ": {"bar": "missed, with an error in a change of 37% (45% among films), against a bar of 15% and 90% for predicting no change", "least_change_taken_as_resolved": "57%"}, "Tauc gap": {"bar": "missed, with an error in a change of 23%, against a bar of 9% and 39% for predicting no change", "least_change_taken_as_resolved": "26%"}, "mean bond length": {"bar": "missed, with an error in a change of 2.7% among films, against a bar of 2% and 22% for predicting no change", "least_change_taken_as_resolved": "4%"}, "mean coordination number": {"bar": "missed, with an error in a change of 13% (15% among films), against a bar of 10% and 69% for predicting no change", "least_change_taken_as_resolved": "17%"}}}, "density_g_per_cm3": {"mean": 6.585, "standard_error": 0.044, "cells": 6}, "youngs_modulus_gpa": {"mean": 106.912, "standard_error": 4.419, "cells": 6}, "refractive_index": {"mean": 1.945, "standard_error": 0.008, "cells": 4}, "static_dielectric_constant": {"mean": 14.207, "standard_error": 0.959, "cells": 4}, "tauc_gap_ev": {"mean": 4.459, "standard_error": 0.085, "cells": 4}, "mean_coordination": {"mean": 5.458, "standard_error": 0.048, "cells": 6}, "mean_bond_length_angstrom": {"mean": 1.978, "standard_error": 0.005, "cells": 6}, "formation_energy_ev_per_atom": {"mean": -3.429, "standard_error": 0.004, "cells": 6}, "reuss_lower_bound_on_youngs_modulus_gpa": 75.14, "neighbours": {"Al": {"O": {"number": 4.5, "median_distance_angstrom": 1.806}}, "Hf": {"O": {"number": 6.181, "median_distance_angstrom": 2.098}}, "O": {"Al": {"number": 0.158, "median_distance_angstrom": 1.806}, "Hf": {"number": 1.797, "median_distance_angstrom": 2.098}, "Si": {"number": 0.479, "median_distance_angstrom": 1.629}, "Ti": {"number": 0.343, "median_distance_angstrom": 1.913}}, "Si": {"O": {"number": 4.064, "median_distance_angstrom": 1.629}}, "Ti": {"O": {"number": 5.269, "median_distance_angstrom": 1.913}}}, "spectrum": {"note": "Near and below the gap it includes the defect states that so fast a quench leaves.", "photon_energy_ev": [3.5, 4.0, 4.5, 5.0, 5.5, 6.0, 6.5, 7.0, 7.5], "epsilon_2": [0.0, 0.0, 0.007, 0.096, 0.541, 0.969, 1.433, 2.099, 2.922]}, "notes_on_the_results": {"remarks": ["HSE06's highest filled and lowest empty levels at Γ, which may be a defect's, lie 4.59, 4.90, 4.44, 4.33 eV apart in the cells. It puts the six levels on each side of the gap 1.29 eV further apart, on average, than r²SCAN does.", "Tauc's line is fitted to the cells' mean r²SCAN spectrum of independent electrons, raised by that much, where α is 30,000 to 200,000 cm⁻¹. α first reaches 10,000 cm⁻¹ at 5.00 eV and 100,000 cm⁻¹ at 5.75 eV.", "The cells' own indices are 1.921, 1.957, 1.954, 1.948, and those cells' mean density is 6.595 g/cm³."]}, "run_times": ["melt and quench on the learned potential PET-MAD-S 1.6 (with VASP's single points, to correct its pressure), 6 runs (98 to 101 atoms): 15,199 to 15,792 s each on 4 vCPUs (AMD EPYC).", "r²SCAN+rVV10 relaxation in VASP, 6 runs (98 to 101 atoms): 283 to 3,759 s each on 16 vCPUs (AMD EPYC, Intel Xeon).", "r²SCAN response to a field in VASP, 4 runs (98 to 101 atoms): 942 to 2,234 s each on 16 vCPUs (AMD EPYC, Intel Xeon).", "r²SCAN+rVV10 force constants in VASP, 4 runs (98 to 101 atoms): 640 to 841 s each on 16 vCPUs (AMD EPYC).", "r²SCAN+rVV10 elastic constants in VASP, 6 runs (98 to 101 atoms): 1,051 to 1,876 s each on 16 vCPUs (AMD EPYC, Intel Xeon).", "HSE06 levels in VASP, 4 runs (98 to 101 atoms): 140 to 418 s each on 16 vCPUs (AMD EPYC, Intel Xeon).", "r²SCAN optical spectrum in VASP, 4 runs (98 to 101 atoms): 543 to 1,079 s each on 16 vCPUs (AMD EPYC)."]}